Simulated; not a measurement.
{"formula": "TlCu2Te2", "space_group": "I4/mmm", "property": "relaxed structure and formation energy", "method": {"name": "r²SCAN", "program": "our DFT code", "known_error": "On compounds other than oxides and halides in our tests, it missed measured formation enthalpies by 0.06 eV per atom and volumes by 1.6% on average. Its competing phases and elements may have used one too. Put on one zero, their energies agreed within 0.13 meV per atom in nine of ten, but about one magnetic run in fifty ended in another state."}, "notes": ["A learned potential took the relaxation's first steps, and DFT finished it. No distortion of lower symmetry was looked for, except any that an order of spins or orbitals brings, so the crystal may be unstable against one.", "The values with spin–orbit coupling rest on a further run, with no atom moved. All the others leave it out. In our tests on six compounds, our DFT code and VASP differed by 0.01 eV per atom on average in the coupling's effect on the formation energy.", "The hull is built from a list of measured and predicted phases of these elements, in the same method. Most of those were relaxed by a learned potential and then loosely by DFT, which in a few left the potential's cell as it was.", "In our tests the cohesive energies of 22 transition metals missed by 0.4 eV per atom on average, and a compound carries its elements' errors in proportion.", "Without spin–orbit coupling, which lowers free atoms of Tl, Pb, Bi and Po, the cohesive energy is too high.", "The states at the Fermi level are averaged over about 0.1 eV.", "The formation energy is relative to hcp Tl, fcc Cu and trigonal Te.", "Our list of phases has no other structure of this formula, so none was compared."], "values": {"formation_energy_eV_per_atom": -0.197, "energy_above_hull_meV_per_atom": 0, "cohesive_energy_eV_per_atom": 3.08, "band_gap_eV": 0.0, "states_at_fermi_level_per_eV_per_atom": 0.33, "unenhanced_sommerfeld_coefficient_mJ_per_K2_per_mol_of_atoms": 0.78, "density_g_per_cm3": 7.79, "volume_Å3_per_atom": 25.01, "magnetic_order": "none", "formation_energy_with_spin_orbit_eV_per_atom": -0.17, "band_gap_with_spin_orbit_eV": 0.0, "states_at_fermi_level_with_spin_orbit_per_eV_per_atom": 0.35, "dimensions_of_bonding": 3, "is_polar": false, "nearest_neighbours_Å": {"Cu–Te": 2.61, "Tl–Te": 3.6}, "neighbours": {"Tl": "8 Te at 3.60 Å [TlTe₈ cube]", "Cu": "4 Te at 2.61 Å and 4 Cu at 2.84 Å [CuTe₄ tetrahedron, angles 100 to 114°]", "Te": "4 Cu at 2.61 Å and 4 Tl at 3.60 Å"}, "lowest_mixture_of_other_formulas": [{"formula": "Cu7Te4", "space_group": "P-3m1", "share_of_atoms": 0.367, "formation_energy_eV_per_atom": -0.081, "structure_is_from": "OQMD"}, {"formula": "CuTe", "space_group": "C2/m", "share_of_atoms": 0.333, "formation_energy_eV_per_atom": -0.091, "structure_is_from": "our own calculations"}, {"formula": "Tl2Te", "space_group": "C2/c", "share_of_atoms": 0.3, "formation_energy_eV_per_atom": -0.365, "structure_is_from": "the Materials Project"}], "energy_above_that_mixture_meV_per_atom": -27}, "measured": ["The measured enthalpy of formation is −0.191 eV per atom, at 298 K, by electromotive force measurements, taken here to be of the form with space group I4/mmm (Babanly et al., Inorganic Materials, 2011).", "The measured standard entropy is 47.4 J/(K·mol of atoms), at 298 K, by electromotive force measurements (quoted by Babanly et al., Kimya Problemleri, 2024).", "A measured enthalpy of formation is usually for about 298 K, and from the elements in their standard states. It includes zero-point motion and the heat that the compound and its elements take up from 0 K, which a calculated formation energy leaves out.", "Measured: formation enthalpy -92.1 kJ/mol (at 298 K, by electromotive force measurements).", "Measured: formation enthalpy -94.3 kJ/mol (298 K, EMF)."], "structure": {"cell": {"a": 4.013, "c": 15.53}, "sites": [["Tl", "2a", 0, 0, 0], ["Cu", "4d", 0, 0.5, 0.25], ["Te", "4e", 0, 0, 0.3578]], "relaxed_in": "r²SCAN", "before_relaxation": {"source": "a calculated one from the Materials Project", "space_group": "I4/mmm", "cell": {"a": 4.016, "c": 15.455}, "sites": [["Tl", "2a", 0, 0, 0], ["Cu", "4d", 0, 0.5, 0.25], ["Te", "4e", 0, 0, 0.3584]]}}, "notes_on_the_results": {"notes": ["The CuTe in the mixture lies 12 meV per atom below a measured form, which is in space group Pmmn (COD 1526237).", "The relaxed crystal is itself among the listed phases, one from the Materials Project, and the Materials Project or the COD lists a sample in its space group.", "No lower state came from starting with parallel spins."]}, "run_times": {"relaxation_and_ground_state": ["Our DFT code, r²SCAN single point, 4 runs (5 atoms): from 7 s (243 k-points, light settings) to 12 s (243 k-points, spin-polarised, light settings) on 4 vCPUs, summing to 37 s.", "Our DFT code, r²SCAN relaxation (5 atoms, 400 k-points, 5 steps): 29 s on 4 vCPUs (Intel Xeon).", "Our DFT code, r²SCAN relaxation (5 atoms, 800 k-points, 5 steps): 9 s on 16 vCPUs (AMD EPYC).", "Our DFT code, r²SCAN single point with band energies (5 atoms, 400 k-points, bands at 172 k-points): 21 s on 4 vCPUs (Intel Xeon).", "Our DFT code, r²SCAN single point with density of states (5 atoms, 147 k-points, 1,176-point k-mesh for the density of states): 13 s on 4 vCPUs (Intel Xeon).", "Our DFT code, r²SCAN+SOC single point with density of states (5 atoms, 147 k-points, 1,176-point k-mesh for the density of states): 8 s on 16 vCPUs (AMD EPYC).", "Together these used 11 vCPU-minutes."]}}